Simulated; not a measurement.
{"formula": "LiPbI3", "space_group": "P2_1/m", "property": "electric field gradients and quadrupole couplings", "method": {"name": "r²SCAN+rVV10", "program": "dft", "known_error": "In our tests on 74 crystals, 83 quadrupole couplings of various elements lay typically 10% from the measured ones, and within 25% four times in five, though small ones can be far off."}, "notes": ["The gradients are for atoms at rest. Vzz is the tensor's principal value of largest size. A coupling is the size of eQVzz/h, for the isotope's tabulated quadrupole moment Q (Stone, IAEA, INDC(NDS)-0833, 2021). A site's number counts its element's sites in the structure's order.", "Spin–orbit coupling is left out, which can move the gradients at and beside Pb and I. In our tests it moved some heavy elements' by next to nothing, and Bi's in Bi₂Se₃ by over half.", "We haven't compared a gradient at Pb with measurement, so the known error doesn't cover it.", "The remaining notes are on the crystal's structure and ground state.", "Without spin–orbit coupling, the gap in r²SCAN+rVV10 of a halide of Tl or Pb is typically about 10% too narrow.", "With spin–orbit coupling a gap in r²SCAN+rVV10 is usually too narrow, so it needn't be nearer the real one than the gap without."], "caution": "Some of these results are doubtful; see the notes after them.", "values": {"sites": {"Li": {"Vzz_1e21_V_per_m2": 0.027, "asymmetry": 0.84, "isotope": "7Li", "quadrupole_coupling_size_MHz": 0.026, "highest_NQR_line_MHz": 0.014}, "Pb": {"Vzz_1e21_V_per_m2": 2.83, "asymmetry": 0.76}, "I1": {"Vzz_1e21_V_per_m2": 12.9, "asymmetry": 0.67, "Vzz_axis": "at 58° to its shortest bond (to Li)", "isotope": "127I", "quadrupole_coupling_size_MHz": 215, "highest_NQR_line_MHz": 60.0}, "I2": {"Vzz_1e21_V_per_m2": -20.2, "asymmetry": 0.1, "Vzz_axis": "at 54° to its shortest bond (to Li)", "isotope": "127I", "quadrupole_coupling_size_MHz": 336, "highest_NQR_line_MHz": 101}, "I3": {"Vzz_1e21_V_per_m2": 4.48, "asymmetry": 0.18, "Vzz_axis": "at 14° to its shortest bond (to Pb)", "isotope": "127I", "quadrupole_coupling_size_MHz": 74.6, "highest_NQR_line_MHz": 22.2}}}, "structure": {"cell": {"a": 7.645, "b": 4.639, "c": 10.892, "beta": 91.78}, "sites": [["Li", "2e", 0.1222, 0.25, 0.412], ["Pb", "2e", 0.4063, 0.25, 0.8316], ["I", "2e", 0.0439, 0.25, 0.6627], ["I", "2e", 0.4636, 0.25, 0.3452], ["I", "2e", 0.7603, 0.25, -0.0046]], "relaxed_in": "r²SCAN+rVV10", "starting_structure": "a calculated one from the Alexandria database"}, "ground_state": {"method": "r²SCAN+rVV10", "program": "dft", "energy_above_hull_meV_per_atom": 19, "magnetic_order": "none"}, "notes_on_the_results": {"notes": ["By Löwdin's projections, I1's p orbital along the axis of Vzz holds 1.78 electrons, and the two across it 1.90 each on average; I2's p orbital along the axis of Vzz holds 1.92 electrons, and the two across it 1.74 each on average; I3's p orbital along the axis of Vzz holds 1.74 electrons, and the two across it 1.77 each on average. These counts move charge from anions to cations, so they compare only between sites with like neighbours, and to about 0.03 electron. In our tests an imbalance of under 0.2 electron followed the gradient poorly.", "Where the asymmetry is near 1, Vzz's sign and axis say little.", "The remaining notes are on the crystal's structure and ground state.", "Learned potentials relaxed some other structures of this formula and put them higher, and DFT didn't calculate them, so one may still be lower."]}, "run_times": {"this_property": ["r²SCAN+rVV10 single point with electric field gradients (10 atoms, 96 k-points): 47 s on 4 vCPUs (Intel Xeon).", "r²SCAN+rVV10 single point (10 atoms, 96 k-points): 73 s on 4 vCPUs (Intel Xeon).", "Together these used 8.0 vCPU-minutes."]}}